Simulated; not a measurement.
{"formula": "ScMn4Al8", "space_group": "I4/mmm", "property": "magnetic ordering temperature, exchange couplings and magnons", "method": {"name": "r²SCAN linear response, with a classical Monte Carlo", "program": "The DFT code and UppASD 6.0.2"}, "notes": ["The spins are turned slightly, with all the electrons free to relax, and the energy is mapped on E = −Σ J e·e over pairs of unit vectors, so a positive J favours parallel spins.", "The Curie–Weiss temperature is much rougher than an ordering temperature, and can have the wrong sign where couplings compete.", "A coupling's neighbours are the number of such pairs that an atom of its first site has, on average.", "The remaining notes are on the crystal's structure and ground state.", "r²SCAN can give a metal moments that are too large, or that the real one lacks, and can choose the wrong order."], "caution": "Some of these results are doubtful; see the notes after them.", "values": {"neel_temperature_K": 764, "mean_field_temperature_K": 1010, "curie_weiss_temperature_K": -876, "model_keeps_the_order": true, "magnon_bandwidth_meV": 348, "fastest_magnon_speed_km_per_s": 130, "slowest_magnon_speed_km_per_s": 56, "mean_spins_with_what_they_induce_μB": {"Mn": 2.35}, "chief_couplings": [{"pair": "Mn–Mn", "distance_Å": 2.52, "neighbours": 2, "spins": "opposed", "J_meV": -30.7}, {"pair": "Mn–Mn", "distance_Å": 4.39, "neighbours": 4, "spins": "opposed", "J_meV": -21.0}, {"pair": "Mn–Mn", "distance_Å": 5.05, "neighbours": 2, "spins": "parallel", "J_meV": -48.3}, {"pair": "Mn–Mn", "distance_Å": 5.07, "neighbours": 4, "spins": "parallel", "J_meV": 21.2}, {"pair": "Mn–Mn", "distance_Å": 5.07, "neighbours": 4, "spins": "parallel", "J_meV": -3.5}, {"pair": "Mn–Mn", "distance_Å": 6.21, "neighbours": 2, "spins": "parallel", "J_meV": 12.7}, {"pair": "Mn–Mn", "distance_Å": 6.21, "neighbours": 2, "spins": "parallel", "J_meV": 2.1}, {"pair": "Mn–Mn", "distance_Å": 6.69, "neighbours": 8, "spins": "opposed", "J_meV": -5.5}, {"pair": "Mn–Mn", "distance_Å": 6.71, "neighbours": 4, "spins": "opposed", "J_meV": -5.9}, {"pair": "Mn–Mn", "distance_Å": 6.71, "neighbours": 2, "spins": "opposed", "J_meV": 1.2}, {"pair": "Mn–Mn", "distance_Å": 6.71, "neighbours": 2, "spins": "opposed", "J_meV": -0.8}]}, "structure": {"cell": {"a": 8.786, "c": 5.046}, "sites": [["Sc", "2a", 0, 0, 0], ["Mn", "8f", 0.25, 0.25, 0.25], ["Al", "8i", 0.3381, 0, 0], ["Al", "8j", 0.2813, 0.5, 0]], "relaxed_in": "r²SCAN", "starting_structure": "a measured one from the Crystallography Open Database"}, "measured": ["Measurements find no magnetic order, down to 4.2 K, by ac magnetic susceptibility, on a polycrystal (Nirmala et al., Physica B Condensed Matter, 2003)."], "ground_state": {"method": "r²SCAN", "program": "dft", "energy_above_hull_meV_per_atom": 17, "magnetic_order": "antiferromagnetic"}, "notes_on_the_results": {"notes": ["With all its spins parallel, the crystal lies 22 meV per spin above this order in r²SCAN, which is far less than in the model. So its spins don't follow the model, and none of these values can be relied on.", "In this calculation it is a metal.", "All of one atom's couplings add up to: Mn +260 meV. In such a sum each counts as positive where it favours this order. The model fades them out between 12 and 24 Å, and each sum is of the faded ones, though the chief couplings are given whole. Couplings that aren't listed change these sums markedly. In the model, parallel spins lie 243 meV per spin above this order, with the structure held.", "In the model this order is stable against every small turn, so no spiral, canting or other order lies lower.", "Couplings that oppose this order cancel 39% of those that favour it. The Monte Carlo's figure is sensitive to errors in that share.", "The magnons are from linear spin-wave theory without anisotropy. The higher magnons would be broadened by the electrons' spin flips.", "The response is on a k-mesh of 250 points, with a smearing of 0.1 eV.", "A metal's distant couplings converge slowly. In our test on 142 metals of up to 16 atoms, by the force theorem, a k-mesh 1.5 times as fine, with the couplings faded out by 36 Å, changed the mean-field temperature by a median 1%. It changed those stiffnesses and magnon speeds that we would give as values by a median 3%, and one in ten by over 14%, and it reversed the order's stability against small turns in 9 of the metals.", "The remaining notes are on the crystal's structure and ground state.", "Against the structure on which the magnetic orders were first compared, the lowest one's relaxation strains the crystal by up to 2.7%."]}, "run_times": {"this_property": ["r²SCAN single point (26 atoms, 54 k-points, spin-polarised, light settings): 21 s on 4 vCPUs (AMD EPYC).", "r²SCAN single point with exchange couplings (26 atoms, 250 k-points, spin-polarised): 13 min on 16 vCPUs (Intel Xeon).", "UppASD, classical Heisenberg Monte Carlo temperature scan with the model's ground state and spin waves (8 spins and 4,776 couplings per cell, supercells of some thousands of spins): 4.5 min on 4 vCPUs (AMD EPYC).", "Together these used 3.9 vCPU-hours."]}}